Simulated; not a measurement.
{"material": "amorphous In₅₀Ga₂₃Sn₁₈Zn₉ oxide", "nominal_atomic_percent": {"Ga": 9.04, "In": 19.65, "O": 60.71, "Sn": 7.07, "Zn": 3.54}, "how_its_cells_were_made": "The learned potential PET-MAD-S 1.6 cooled 6 melts of about 99 atoms (starting temperature 3300 to 3800 K) at 72 to 84 K/ps, with its pressure corrected to DFT's, to 45% of their starting temperature, and then to 300 K in a few ps. VASP, in r²SCAN+rVV10 without spin, then relaxed each glass's atoms and volume at 0 K. Springs kept the hot anions from pairing. So fast a quench leaves more disorder than a real glass has, and the composition may really crystallise or unmix.", "cell": "Number 2 of 6. One cell's values scatter about the glass's.", "atoms_in_the_cell": {"Ga": 9, "In": 19, "O": 59, "Sn": 7, "Zn": 3}, "structure": {"method": "A learned potential's quench, last relaxed in r²SCAN+rVV10 by our DFT code.", "cubic_cell_side_angstrom": 10.653, "positions_angstrom": {"Ga": [[0.63, 4.75, 10.1], [2.77, 1.72, 1.55], [6.11, 5.61, 4.14], [7.64, 1.0, 8.27], [5.31, 1.0, 10.25], [2.33, 2.1, 9.09], [8.18, 8.68, 6.9], [1.0, 3.42, 3.36], [9.82, 2.07, 10.25]], "In": [[3.99, 7.03, 6.31], [8.45, 1.67, 4.51], [6.19, 7.11, 1.39], [7.93, 10.11, 1.09], [2.84, 9.62, 4.08], [5.99, 8.86, 9.09], [8.59, 4.37, 2.08], [8.47, 6.56, 9.85], [6.66, 3.81, 10.23], [9.26, 8.49, 3.51], [0.44, 6.96, 7.51], [3.77, 6.09, 9.3], [3.9, 3.71, 5.61], [0.64, 7.29, 1.0], [0.26, 0.03, 2.12], [6.81, 5.48, 7.04], [3.45, 8.98, 0.98], [3.61, 4.87, 1.53], [0.09, 9.99, 5.99]], "O": [[4.85, 5.54, 7.61], [0.01, 4.94, 8.35], [4.56, 7.39, 0.1], [7.25, 8.55, 2.58], [7.33, 1.74, 6.47], [2.01, 3.1, 4.82], [0.45, 9.57, 3.98], [2.24, 7.63, 2.34], [6.75, 10.03, 7.4], [4.69, 4.52, 10.46], [7.79, 4.83, 8.8], [7.27, 3.0, 3.27], [9.89, 3.86, 3.68], [2.49, 2.94, 7.44], [7.32, 7.41, 7.96], [5.9, 7.19, 5.17], [3.47, 1.85, 10.5], [9.45, 9.88, 7.72], [4.15, 8.35, 7.97], [10.21, 1.34, 5.55], [2.5, 10.62, 2.15], [4.59, 1.9, 4.87], [3.49, 5.58, 4.83], [8.94, 0.41, 2.74], [5.16, 5.77, 2.6], [7.91, 5.87, 3.62], [6.53, 0.42, 4.17], [2.38, 7.95, 5.23], [4.65, 9.68, 5.49], [1.82, 4.91, 2.62], [3.97, 2.87, 2.38], [9.2, 1.99, 8.53], [8.55, 2.97, 0.52], [8.55, 4.59, 6.22], [2.36, 6.19, 7.71], [9.86, 8.81, 1.52], [4.55, 9.0, 2.88], [4.5, 10.02, 10.09], [8.02, 9.16, 5.09], [4.31, 0.84, 7.69], [10.15, 0.31, 0.03], [5.9, 4.35, 5.43], [1.64, 0.45, 8.66], [6.18, 2.17, 9.1], [0.76, 5.52, 5.59], [5.95, 0.94, 1.38], [7.34, 5.46, 0.77], [1.24, 8.9, 7.58], [7.32, 8.16, 10.62], [0.86, 2.91, 10.03], [10.48, 6.75, 3.45], [10.05, 5.57, 0.58], [1.02, 2.11, 2.06], [10.2, 7.66, 9.38], [1.61, 8.89, 10.58], [2.16, 0.07, 5.85], [9.56, 7.41, 6.16], [2.12, 5.68, 10.64], [7.25, 0.0, 9.86]], "Sn": [[5.64, 1.91, 3.07], [5.62, 0.7, 6.17], [0.23, 9.63, 9.28], [6.11, 9.01, 4.19], [3.04, 9.98, 7.58], [1.85, 6.46, 3.99], [9.52, 5.61, 4.87]], "Zn": [[9.16, 3.73, 7.8], [1.53, 4.52, 7.06], [1.37, 1.86, 6.05]]}}, "density": {"method": "The volume that VASP's r²SCAN+rVV10 gave after the learned potential's quench.", "known_error": "It was 4% from the measured density (root mean square) in 45 oxide glasses and dense films.", "g_per_cm3": 6.57}, "thermal_conductivity": {"method": "Calculated by the harmonic theory of Allen and Feldman, in r²SCAN+rVV10 without spin, by our plane-wave PAW DFT code. That relaxed the cell's atoms again at its volume, to 0.003 eV/Å, and found its force constants by perturbation theory, at 500 eV and Γ. They were interpolated to 4×4×4 wavevectors, with the long-ranged forces of the Born charges. A mode's diffusivity sums its couplings to the others by the heat flux, and we gave that sum's delta function a Gaussian's standard deviation of 1.1 meV, which is four spacings of the lower half of the modes. The modes have Bose–Einstein statistics, and the structure is frozen at every temperature. Anharmonicity, the long free paths of sound waves, any electrons' heat and a film's interfaces are left out.", "known_error": "It usually reads low, and it failed its check on films. For about 55 bulk oxide glasses at room temperature, it gave a median 0.8 of the measured value, and 0.65 to 1.1 for eight in ten. About a quarter of those were measured as diffusivities, which we multiplied by our own heat capacities. For 19 oxide and nitride films the median was 0.8 too, but that range was 0.5 to 1.6, and it predicted the changes between one laboratory's films no better than assuming none. In–Zn and In–Ga–Zn oxides read 0.45 to 0.75, and no oxide of Hf or Zr could be checked. Other temperatures are nearly unchecked, and the cold values can be much lower still, as Si₃N₄'s was at 100 K.", "cautions": ["Some of these results are doubtful; see the notes after them."], "at_300_k_w_per_m_k": 0.833, "along_x_y_and_z_at_300_k_w_per_m_k": [0.867, 0.754, 0.88], "by_temperature_w_per_m_k": {"100 K": 0.464, "150 K": 0.611, "200 K": 0.713, "250 K": 0.784, "300 K": 0.833, "400 K": 0.893, "500 K": 0.926, "600 K": 0.945}, "notes_on_the_results": {"cautions": ["In this cell, the Bragg reflections are near or over our limit for a glass, so there may be some crystalline order."]}}, "dielectric_response": {"method": "Perturbation theory in r²SCAN+rVV10 by our DFT code, on a shifted 2×2×2 mesh, with the ions' part from the harmonic modes at Γ. One soft mode can dominate that part in a cell.", "known_error": "These weren't themselves checked against measurements. In 356 oxide cells both constants were a median 2% above those of a method in VASP, whose static constant erred by about 25% against measured oxides. That one was 1.6 to 1.8 times too high for five of nine films with much La or Zr, and only 0.4 to 0.6 of the four highest measured constants, those of Nb₂O₅, SrTa₂O₆, LaLuO₃ and a bismuth borate.", "electronic_dielectric_constant": 4.33, "static_dielectric_constant": 17.1, "mean_born_charges_e": {"Ga": 2.99, "In": 3.32, "O": -2.11, "Sn": 4.01, "Zn": 2.09}}, "run_times": ["r²SCAN+rVV10 relaxation, perturbation theory with a field and Allen–Feldman sums in our DFT code (97 atoms): 582 s on 16 vCPUs (AMD EPYC)."]}